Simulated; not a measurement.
{"formula": "Tl2CeAs2O6", "space_group": "C2/m", "property": "electric field gradients and quadrupole couplings", "method": {"name": "r²SCAN+rVV10", "program": "dft", "known_error": "In our tests on 74 crystals, 83 quadrupole couplings of various elements lay typically 10% from the measured ones, and within 25% four times in five, though small ones can be far off."}, "notes": ["The gradients are for atoms at rest. Vzz is the tensor's principal value of largest size. A coupling is the size of eQVzz/h, for the isotope's tabulated quadrupole moment Q (Stone, IAEA, INDC(NDS)-0833, 2021). A site's number counts its element's sites in the structure's order.", "Spin–orbit coupling is left out, which can move the gradients at and beside Tl and Ce. In our tests it moved some heavy elements' by next to nothing, and Bi's in Bi₂Se₃ by over half.", "We haven't compared a gradient at Tl with measurement, so the known error doesn't cover it."], "caution": "The crystal's structure or ground state is in some doubt; see the notes after the results.", "values": {"sites": {"Tl": {"Vzz_1e21_V_per_m2": -10.6, "asymmetry": 0.6}, "Ce": {"Vzz_1e21_V_per_m2": 15.4, "asymmetry": 0.14}, "As": {"Vzz_1e21_V_per_m2": -22.5, "asymmetry": 0.12, "Vzz_axis": "at 63° to its shortest bond (to O)", "isotope": "75As", "quadrupole_coupling_size_MHz": 169, "highest_NQR_line_MHz": 84.7}, "O1": {"Vzz_1e21_V_per_m2": 8.88, "asymmetry": 0.18, "isotope": "17O", "quadrupole_coupling_size_MHz": 5.5, "highest_NQR_line_MHz": 1.64}, "O2": {"Vzz_1e21_V_per_m2": 8.94, "asymmetry": 0.27, "isotope": "17O", "quadrupole_coupling_size_MHz": 5.53, "highest_NQR_line_MHz": 1.64}}}, "structure": {"cell": {"a": 9.371, "b": 5.969, "c": 7.155, "beta": 108.8}, "sites": [["Tl", "4i", 0.2237, 0, 0.6518], ["Ce", "2a", 0, 0, 0], ["As", "4i", 0.4052, 0, 0.262], ["O", "4i", 0.2495, 0, 0.0448], ["O", "8j", -0.0162, 0.275, 0.7766]], "relaxed_in": "r²SCAN+rVV10", "starting_structure": "a calculated one from the Alexandria database"}, "ground_state": {"method": "r²SCAN+rVV10", "program": "dft", "energy_above_hull_meV_per_atom": 51, "magnetic_order": "none"}, "notes_on_the_results": {"notes": ["By Löwdin's projections, As's p orbital along the axis of Vzz holds 1.01 electrons, and the two across it 0.63 each on average. These counts move charge from anions to cations, so they compare only between sites with like neighbours, and to about 0.03 electron. In our tests such counts followed large changes of a gradient, but not always those of about 10%.", "The remaining notes are on the crystal's structure and ground state.", "The crystal's relaxation moved far from the starting structure.", "At its size, the gap in r²SCAN+rVV10 is typically 20 to 40% too narrow, by our tests, and can be under half the real one."]}, "run_times": {"this_property": ["r²SCAN+rVV10 single point with electric field gradients (11 atoms, 192 k-points): 15 s on 16 vCPUs (Intel Xeon).", "r²SCAN+rVV10 single point (11 atoms, 192 k-points): 12 s on 16 vCPUs (Intel Xeon).", "Together these used 7.2 vCPU-minutes."]}}